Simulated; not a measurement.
{"formula": "CaSe2", "space_group": "I4/mcm", "property": "refractive index and optical absorption", "method": {"name": "r²SCAN by independent particles, moved to HSE06's gap, without excitons, local fields, phonons or spin–orbit coupling", "program": "dft", "known_error": "In our tests on 54 crystals with direct gaps over 1.2 eV, it missed the refractive index measured below the gap by 3% on average, while Abbe numbers were about a quarter too high, and absorption near the edge was often only half the measured."}, "notes": ["Local fields, which are strong in a molecule or a molecular ion, would lower the index most along its bonds, and can halve the birefringence.", "The onsets share the error of HSE06's gap. In our tests on 150 semiconductors to which it gave 1 to 4 eV, HSE06 missed the measured gap by 0.3 eV on average, and was up to about 1 eV too narrow in ionic ones.", "Coordinates of k are in the reciprocal axes of the conventional cell."], "structure": {"cell": {"a": 6.264, "c": 7.517}, "sites": [["Ca", "4a", 0, 0, 0.25], ["Se", "8h", 0.1355, 0.6355, 0]], "relaxed_in": "r²SCAN", "starting_structure": "a calculated one from the Alexandria database"}, "values": {"refractive_index_at_long_wavelengths": 2.62, "electronic_permittivity": 6.85, "refractive_index_at_589_nm": 2.87, "refractive_index_at_589_nm_by_polarisation": {"across c": 3.09, "along c": 2.37}, "birefringence_at_long_wavelengths": 0.539, "birefringence_at_589_nm": 0.725, "abbe_number": null, "onset_of_direct_absorption_at_1_per_μm_eV": 2.58, "onset_above_band_gap_eV": 1.32, "onset_of_direct_absorption_at_10_per_μm_eV": 2.88, "direct_absorption_at_589_nm_per_μm": 0, "efficiency_of_an_ideal_solar_cell_0.5_μm_thick_by_direct_absorption_percent": 4.5}, "ground_state": {"method": "r²SCAN", "program": "dft", "energy_above_hull_meV_per_atom": 59, "magnetic_order": "none"}, "notes_on_the_results": {"notes": ["Every transition is moved up by 0.57 eV, which makes the least direct gap 2.54 eV, as in HSE06. The band gap in HSE06 is 1.26 eV, and without phonons nothing is absorbed between the two.", "The transition across r²SCAN's least direct gap, at a point near k = (0.82, 0.16, 0), is forbidden or nearly so: its Kane energy 2|p|²/m is under 0.01 eV. The first transition at that point whose mean Kane energy is 1 eV or more lies 2.41 eV higher.", "Some polarisation reaches 1 per μm at 2.57 eV, and at 2.78 eV all of them do, a spread of 0.21 eV. By axis, it is first reached at 2.57 eV across c and 2.78 eV along c.", "Up to 10 eV, the mean ε₂, smoothed by 0.1 eV, has peaks of 3.8 at 3.2 eV, 14 at 4.6 eV and 8.4 at 7.3 eV.", "The mean index rises by 0.3537 from 656 to 486 nm, for an Abbe number of 5.3, which doesn't count, since the crystal absorbs at or near those wavelengths.", "Sunlight (AM1.5G) offers 37.3 mA/cm² above the band gap of 1.26 eV, of which a film 500 nm thick on a mirror, with no reflection at its front, absorbs 5.4 by direct transitions. With only the radiative loss of a perfect absorber with that gap, a film's efficiency would be 4.5%. With so indirect a gap a real film also absorbs with a phonon's help, as silicon does, and could be far more efficient.", "The remaining notes are on the crystal's structure and ground state.", "At its size, the gap in r²SCAN is typically 20 to 40% too narrow, by our tests, and can be under half the real one."]}, "run_times": {"this_property": ["HSE06 single point with band energies (6 atoms, 5×5×5 k-mesh, bands at 6 k-points): 24 s on 16 vCPUs (AMD EPYC).", "r²SCAN single point with independent-particle optics, 2 runs (6 atoms, 6×6×6 k-mesh): 10 s (1 k-point for the optics, 22 empty bands) and 94 s (38 empty bands, k·p interpolation between the k-points) on 4 vCPUs (AMD EPYC).", "Together these used 13 vCPU-minutes."]}}